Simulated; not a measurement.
{"formula": "P", "space_group": "P-1", "property": "point defect", "of": {"defect": "Si on P's site", "site": ["P", "2i", 0.0822, 0.4172, 0.0656]}, "method": {"name": "HSE06 supercell at one k-point, with the atoms held where r²SCAN+rVV10 left them after a search in PBEsol, and corrected for its size", "program": "VASP 6.6.1, with our DFT code for the band gap and the permittivities, and pydefect 0.10.1 for the correction"}, "notes": ["Only the nearest neighbours are listed, so longer bonds may be left out.", "The remaining notes are on the crystal's structure and ground state.", "The gap in r²SCAN+rVV10 is typically 20 to 30% too narrow, by our tests."], "structure": {"cell": {"a": 7.134, "b": 11.684, "c": 12.376, "alpha": 105.01, "beta": 107.13, "gamma": 96.34}, "sites": [["P", "2i", 0.0042, 0.4296, 0.3366], ["P", "2i", 0.0362, 0.9495, 0.4209], ["P", "2i", 0.0379, 0.1029, 0.3457], ["P", "2i", 0.0369, 0.4732, 0.7955], ["P", "2i", 0.0467, 0.9887, 0.8463], ["P", "2i", 0.0822, 0.4172, 0.0656], ["P", "2i", 0.1193, 0.8342, 0.9082], ["P", "2i", 0.181, 0.2699, 0.1344], ["P", "2i", 0.2305, 0.6585, 0.3328], ["P", "2i", 0.2344, 0.8273, 0.6478], ["P", "2i", 0.2422, 0.7243, 0.7733], ["P", "2i", 0.2506, 0.1858, 0.6565], ["P", "2i", 0.2574, 0.7756, 0.2233], ["P", "2i", 0.2898, 0.3689, 0.3291], ["P", "2i", 0.2981, 0.2406, 0.8481], ["P", "2i", 0.3635, 0.0808, 0.9054], ["P", "2i", 0.3842, 0.6705, 0.089], ["P", "2i", 0.4038, 0.499, 0.129], ["P", "2i", 0.4627, 0.5449, 0.3249], ["P", "2i", 0.4889, 0.9737, 0.7723], ["P", "2i", 0.489, 0.0825, 0.65]], "relaxed_in": "r²SCAN+rVV10", "starting_structure": "a calculated one from the Materials Project"}, "values": {"host_band_gap_eV": 2.34, "stable_charges": [1, 0, -1], "transition_levels": [{"charges": "+1/0", "above_valence_band_eV": 0.91, "below_conduction_band_eV": 1.43}, {"charges": "0/-1", "above_valence_band_eV": 1.29, "below_conduction_band_eV": 1.05}]}, "ground_state": {"method": "r²SCAN+rVV10", "program": "our DFT code", "energy_above_hull_meV_per_atom": 0, "magnetic_order": "none"}, "notes_on_the_results": {"notes": ["Charges from +1 to −1 were calculated, in a supercell of 84 atoms whose images lie 12.4 Å apart. There, at one mean-value k-point, away from Γ, VASP relaxed eleven defect structures with PBEsol, and then, with r²SCAN+rVV10, the best at each charge that the defect held. A relaxation stops, often at its first step in the second functional, once it is predicted to gain under 4 meV more in the first or 8 meV in the second, and that gain is counted. One that runs out of steps may have up to 50 meV left. The size correction (after Kumagai and Oba) uses a static permittivity of 6.2 to 10.4 by axis. Of three sites it is on the one that is lowest at a charge of −1, by 0.33 and 0.35 eV in PBEsol. Its other charges were started only there, and on another site its levels may differ. Of the 21 sites that P has, only three were calculated.", "VASP then ran HSE06 on three of the defect's structures and on the perfect cell, with the atoms held. Those are the states that were stable in r²SCAN or might become so, and the hybrid hasn't tested any other charge. The valence-band top is the perfect cell's highest level, moved by r²SCAN's step from its k-point to the true top, and the gap of 2.3 eV is HSE06's by our DFT code.", "As the Fermi level rises through the gap, the defect's charge goes from +1 to 0, then −1. (+1/0) lies 0.91 eV above the valence-band top and 1.43 eV below the conduction-band bottom. (0/−1) lies 1.29 eV above the valence-band top and 1.05 eV below the conduction-band bottom.", "Counting from the valence-band top, the study from r²SCAN+rVV10's energies, in the same gap, has (+1/0) at 0.82 eV; (0/−1) at 1.26 eV.", "At a charge of −1, it has 4 P at 2.29 to 2.69 Å, where P had 3 P at 2.20 to 2.30 Å, and lies 0.3 Å off the site. At a charge of 0, with one unpaired electron and 45% of the atoms' spin on one Si and one P, it has 4 P at 2.28 to 2.52 Å, where P had 3 P at 2.20 to 2.30 Å, and lies 0.4 Å off the site. At a charge of +1, it has 4 P at 2.26 to 2.38 Å, where P had 3 P at 2.20 to 2.30 Å, and lies 0.6 Å off the site."], "on_the_method": {"known_error": "Only two deep acceptors' levels were checked, which were 0.06 and 0.13 eV deeper than measured."}}, "run_times": {"this_property": ["Our DFT code, r²SCAN single point, 2 runs (42 atoms): 10 s (12 k-points) and 19 s (48 k-points) on 16 vCPUs (AMD EPYC).", "Our DFT code, r²SCAN single point with band energies, 4 runs (42 atoms, 12 k-points): from 16 s (bands at 15 k-points) to 51 s (bands at 74 k-points) on 16 vCPUs (AMD EPYC), summing to 2.4 min.", "Our DFT code, HSE06 single point with band energies (42 atoms, 6 k-points, bands at 8 k-points): 7.3 min on 32 vCPUs (AMD EPYC).", "Our DFT code, r²SCAN single point with band energies (42 atoms, 24 k-points, bands at 4 k-points): 14 s on 16 vCPUs (AMD EPYC).", "Our DFT code, r²SCAN DFPT Γ-point phonons, permittivity and Born charges with their ground state (42 atoms, 24 k-points, further k-points of its own for the field's response): 6.0 min on 16 vCPUs (AMD EPYC).", "pydefect, finite-size charge corrections, 12 runs: 2 to 4 s each on 4 vCPUs (AMD EPYC), summing to 36 s.", "Its runs, timed or not, include those on the perfect crystal, and the semilocal search for the defect's structures."]}}